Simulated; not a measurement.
{"formula": "Cu3(SeO3)2Cl2", "space_group": "C2/m", "property": "band gap", "method": {"name": "HSE06, without phonons or spin–orbit coupling", "program": "dft", "known_error": "In our tests on nine magnetic oxides of copper, HSE06's gap was always wider than the measured one, by 1.4 eV on average."}, "notes": ["Whether the gap is direct is judged in the zone of the magnetic cell, which is twice as large as the crystal's primitive cell and folds its bands.", "Excitations within a partly filled d shell can absorb light far below this gap.", "The remaining notes are on the crystal's structure and ground state.", "r²SCAN binds monovalent Cu in oxides too weakly against divalent Cu and the metal, by about 0.1 eV for each Cu atom in our test against measurement. So it makes Cu₂O unstable against CuO and Cu, though the real one is stable. r²SCAN binds monovalent Cu in halides too weakly against divalent Cu and the metal, by 0.3 to 0.5 eV for each Cu atom in our tests against measurement. So it makes the real CuCl, CuBr and CuI unstable, and halides with less Cu too stable.", "r²SCAN+rVV10 can choose the wrong magnetic order, or give one to a crystal that really has none."], "structure": {"cell": {"a": 8.96, "b": 6.164, "c": 7.545, "beta": 110.69}, "sites": [["Cu", "2a", 0, 0, 0], ["Cu", "4i", 0.4154, 0, 0.1645], ["Se", "4i", 0.1601, 0, 0.7353], ["Cl", "4i", 0.2904, 0, 0.3722], ["O", "4i", 0.3539, 0, 0.8675], ["O", "8j", 0.0821, 0.1913, 0.8524]], "relaxed_in": "r²SCAN+rVV10", "starting_structure": "a measured one from the Crystallography Open Database"}, "values": {"band_gap_eV": 3.24, "gap_type": "indirect", "least_direct_gap_eV": 3.43, "sizes_of_the_largest_moments_within_atomic_spheres_μB": {"Cu": 0.74}}, "ground_state": {"method": "r²SCAN+rVV10", "program": "dft", "energy_above_hull_meV_per_atom": 1, "band_gap_eV": 1.0, "magnetic_order": "antiferromagnetic"}, "run_times": {"this_property": ["HSE06 single point with band energies (26 atoms, 24 k-points, bands at 5 k-points, spin-polarised): 83 s on 16 vCPUs (AMD EPYC)."]}}